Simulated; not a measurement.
{"formula": "FeNi4", "space_group": "Immm", "property": "magnetocrystalline anisotropy and orbital moments", "method": {"name": "r²SCAN with spin–orbit coupling, in the projected form, by second variation, summed by tetrahedra", "program": "dft", "known_error": "On 20 ferromagnetic metals in our tests, given their measured structures and orders, it had the measured easy direction for 16 and the anisotropy constant within a factor of two for 10, but another order can reverse its sign. r²SCAN has no unique form for spins that can tilt. On 60 random magnets with small cells, in the DFT code but with smearing, older PAW data and coarser k-meshes, the spin–orbit part in its multicollinear form, which we trust less, differed from the projected form's by a median of 21%, and had the other sign for 6. In the projected form, second variation came within 10% of self-consistent runs for 56 of the 58 of those that had both."}, "notes": ["The anisotropy is for 0 K, and includes the dipolar energy. We haven't tested the orbital moments against measurements.", "An element's sites are numbered as they come in the structure.", "The remaining notes are on the crystal's structure and ground state.", "Another structure of this formula, one from Alexandria in space group I4/m, lies 8 meV per atom below the crystal.", "r²SCAN puts the magnetic metals Cr, Fe and Co too low in energy beside many of their compounds, so one that has been made can seem unstable, most of all where that element is among its competing phases.", "r²SCAN can give a metal moments that are too large, or that the real one lacks, and can choose the wrong order."], "caution": "Some of these results are doubtful; see the notes after them.", "structure": {"cell": {"a": 2.477, "b": 3.497, "c": 12.428}, "sites": [["Fe", "2a", 0, 0, 0], ["Ni", "4i", 0, 0, 0.2015], ["Ni", "4i", 0, 0, 0.3988]], "relaxed_in": "r²SCAN", "starting_structure": "a calculated one from the Alexandria database"}, "values": {"anisotropy_constant_MJ_per_m3": 0.085, "anisotropy_energy_meV_per_magnetic_atom": 0.0057, "easy_axis": "c", "hard_axis": "a", "direction_is_clear_of_the_k_point_error": false, "spin_magnetisation_T": 1.24, "orbital_moments_μB": {"spins along c": {"Fe": 0.057, "Ni1": 0.052, "Ni2": 0.045}, "spins along b": {"Fe": 0.052, "Ni1": 0.051, "Ni2": 0.049}}}, "measured": ["Measured on Ni80Fe20 (Fm-3m): magnetic anisotropy constant 0.00015 MJ/m³ (approximate value).", "Measured on Ni80Fe20 (Fm-3m): saturation magnetisation 1.06 T.", "Measured on Ni0.8Fe0.2 (alloy, Fm-3m): saturation magnetisation 1 T (Brillouin light scattering).", "Measured on Ni80Fe20 (fcc, Fm-3m): saturation magnetisation 1.01 T (290 K)."], "ground_state": {"method": "r²SCAN", "program": "dft", "energy_above_hull_meV_per_atom": 52, "magnetic_order": "ferromagnetic"}, "notes_on_the_results": {"notes": ["Spin–orbit coupling is added to the collinear state by second variation. In r²SCAN the spin moments within atomic spheres are Fe 3.03, Ni1 0.77, Ni2 0.76 μB. The magnetic atoms are taken to be those of Fe, Ni1 and Ni2.", "The easiest direction comes out as c. Spins along b cost 0.0057 meV per magnetic atom more, and along a, the hardest, 0.0338. The barrier between the first two is K = 0.085 MJ/m³, to within about 0.055 from the k-points and how they are summed. K is too near its error, so which direction is easier isn't settled.", "In meV per magnetic atom, the energy along b less that along c is made of +0.0077 from spin–orbit coupling in second variation with smearing, +0.0027 from removing the smearing and −0.0046 from the dipolar fields between the atoms (without a sample's shape). Half the change in each element's spin–orbit energy is Fe +0.0057, Ni +0.0020. That splits what two elements cause together equally between them, and would add up to the first part if second order were exact.", "Orbital moments are means over a site's atoms, projected on orthogonalised (Löwdin) atomic orbitals, in second variation, and positive where parallel to the atom's spin.", "The anisotropy field 2|K|/M would be 0.173 T and the hardness 0.26, but no field, magnetic hardness or energy product is given as a value, since K's sign isn't settled.", "The dipolar part is summed over the spin density of the run without spin–orbit coupling. It leaves out each atom's field on itself, taking an atom to be all the points that lie nearest to it. With touching spheres as the atoms, it would be −0.0047 meV per magnetic atom, in place of −0.0046.", "In its projected form, r²SCAN sees the spin density only along the direction that is being tested, so a tilt of the spins away from that direction has no exchange field.", "The finest k-mesh has 5,400 points. The directions' energies are summed on it by tetrahedra, which have no smearing but converge more slowly with the k-mesh. The density, the spin and orbital moments and the elements' shares have a Gaussian smearing of 0.1 eV. The PAW data and the cutoff, of 561 eV, are the defaults of the DFT code."]}, "run_times": {"this_property": ["r²SCAN single point (5 atoms, 675 k-points, spin-polarised): 19 s on 4 vCPUs (Intel Xeon).", "NumPy and SciPy, dipolar sum over the spin density: 2 s on 4 vCPUs (Intel Xeon).", "r²SCAN single point with force-theorem magnetic anisotropy, continued from the converged state (5 atoms, 675 k-points, 5,400-point k-mesh for the non-self-consistent bands, spin-polarised): 4.3 min on 4 vCPUs (Intel Xeon).", "Together these used 19 vCPU-minutes."]}}